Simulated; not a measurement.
{"formula": "Y3ScO6", "space_group": "Ia-3", "property": "Seebeck coefficient against doping and temperature", "of": {"carriers": "electrons"}, "method": {"name": "Boltzmann equation at a constant relaxation time, on r²SCAN's bands with spin–orbit coupling", "program": "The DFT code and BoltzTraP2 26.3.1"}, "notes": ["BoltzTraP2 interpolated the bands from 44 k-points that symmetry leaves distinct, and misses further points near the edges by about 2 meV.", "Each mass is that of one parabolic band with as many electrons and the same conductivity or Seebeck coefficient.", "While one sign of carrier conducts, the coefficient depends on how the relaxation time changes with energy, and not on its length. The second set of values has scattering in proportion to the density of states, which in doped crystals missed measurements by more, nearly always falling short, and sometimes had the wrong sign.", "The highest power factor is sought among the dopings of 10¹⁷ to 10²¹ per cm³ that give the coefficient the carriers' own sign, and leave the Fermi level within 0.5 eV of the gap.", "Doping only moves the Fermi level in the static crystal's bands, which is crude at 10²¹ per cm³. Phonon drag and polarons are left out, and whether the crystal can be so doped or so heated isn't calculated.", "The remaining notes are on the crystal's structure and ground state.", "The gap in r²SCAN is typically 20 to 30% too narrow, by our tests."], "caution": "Some of these results are doubtful; see the notes after them.", "values": {"net_doping_per_cm3": [1e+18, 1e+19, 1e+20, 1e+21], "seebeck_coefficient_microvolt_per_K": {"300 K": [-448, -254, -94, -26], "600 K": [-540, -344, -162, -41], "900 K": [-596, -398, -209, -59]}, "seebeck_coefficient_with_scattering_by_density_of_states_microvolt_per_K": {"300 K": [-393, -204, -58, -4], "600 K": [-483, -287, -109, 1], "900 K": [-535, -338, -150, -5]}, "conductivity_over_relaxation_time_1e18_per_ohm_m_s": {"300 K": [0.038, 0.38, 3.5, 23], "600 K": [0.035, 0.34, 3.2, 21], "900 K": [0.031, 0.3, 2.9, 18]}, "fermi_level_above_the_conduction_band_bottom_eV": {"300 K": [-0.07, 0.0, 0.1, 0.39], "600 K": [-0.2, -0.08, 0.08, 0.38], "900 K": [-0.35, -0.17, 0.03, 0.34]}, "conductivity_mass_in_electron_masses": {"300 K": [0.74, 0.75, 0.81, 1.2], "600 K": [0.81, 0.82, 0.87, 1.3], "900 K": [0.92, 0.93, 0.98, 1.6]}, "seebeck_mass_in_electron_masses": {"300 K": [0.7, 0.7, 0.72, 0.86], "600 K": [0.72, 0.72, 0.73, 0.69], "900 K": [0.74, 0.74, 0.75, 0.67]}, "highest_power_factor_over_relaxation_time_1e10_W_per_m_K2_s": {"300 K": 3.3, "600 K": 8.5, "900 K": 13}, "doping_at_that_power_factor_per_cm3": {"300 K": 5e+19, "600 K": 1e+20, "900 K": 2e+20}, "seebeck_coefficient_at_that_power_factor_microvolt_per_K": {"300 K": -137, "600 K": -146, "900 K": -158}, "gap_of_these_bands_eV": 4.32}, "structure": {"cell": {"a": 10.421}, "sites": [["Y", "24d", 0.2856, 0, 0.25], ["Sc", "8a", 0, 0, 0], ["O", "48e", 0.0921, 0.1357, 0.6277]], "relaxed_in": "r²SCAN", "starting_structure": "an ordered model of a disordered alloy, made by putting other elements into a structure from the Materials Project or the Crystallography Open Database and relaxing it with the learned potential PET-OMat"}, "ground_state": {"method": "r²SCAN", "program": "dft", "energy_above_hull_meV_per_atom": 29, "magnetic_order": "none"}, "notes_on_the_results": {"notes": ["The bands have a gap of 4.32 eV, against a gap of 4.33 eV without spin–orbit coupling.", "Within 0.3 eV of their bottom, the conduction bands have minima at Γ (one valley).", "The remaining notes are on the crystal's structure and ground state.", "The crystal lies 29 meV per atom above another structure of this formula, one built by analogy with a form of Ho₃ScO₆, in space group R-3."], "on_the_method": {"known_error": "In our only tests with gaps over 1 eV in r²SCAN, on three oxides and TiCoSb, whose gaps reach 2.2 eV, it fell short of all 14 measured coefficients, typically by a third."}}, "run_times": {"this_property": ["r²SCAN+SOC single point with band energies, 3 runs (40 atoms, 3×3×3 k-mesh): from 24 s (bands at 8 k-points) to 71 s (bands at 49 k-points) on 16 vCPUs (AMD EPYC), summing to 2.0 min.", "BoltzTraP2, band interpolation and Boltzmann transport (40 atoms, 41 bands, 44 irreducible k-points): 9 s on 4 vCPUs (AMD EPYC).", "BoltzTraP2, band interpolation and search for valleys (40 atoms, 41 bands, 44 irreducible k-points): 2 s on 4 vCPUs (AMD EPYC).", "Together these used 33 vCPU-minutes."]}}